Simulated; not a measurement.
{"formula": "Rb2Si4O9", "space_group": "P6_3/m", "property": "phonon spectrum", "method": {"name": "harmonic phonons by finite displacements in r²SCAN", "program": "The DFT code for the forces and phonopy 4.13 for the interpolation, with our own scripts for the force constants and sums", "known_error": "In our tests of r²SCAN on insulators without moments, the highest optical frequency at Γ, without any longitudinal shift, was typically 1.3% from the measured one (91 crystals) and the entropy at 298 K 1.2% (62), with nine in ten within about 6 and 4%, but one soft polar mode was 30% too low."}, "notes": ["The force constants are from frozen waves at 4 distinct wavevectors, on a superlattice that is at least 13 Å across.", "The LO–TO splitting is from Born charges and ε∞ found by perturbation theory with r²SCAN.", "The sums over the modes are given whether or not the crystal survives to each temperature, and leave out anharmonicity and thermal expansion.", "An instability between the calculated wavevectors could be missed, as could a weak one to a uniform strain.", "The Debye temperature is that of a Debye spectrum with the same mean frequency, and can lie far from the usual one, which rests on the sound waves.", "The dispersion's lines are in the reciprocal axes of the conventional cell, and run from Γ up to the wave that doubles the primitive cell. A point with * is interpolated, which is least sure for the lowest branches, and can make a real mode imaginary. At ζ = 0 the longitudinal modes have their shift for that direction.", "The remaining notes are on the crystal's structure and ground state.", "The gap in r²SCAN is typically 20 to 30% too narrow, by our tests."], "caution": "The crystal's structure or ground state is in some doubt; see the notes after the results.", "values": {"has_imaginary_modes": false, "highest_frequency_cm-1": 1206, "optical_frequencies_at_gamma_cm-1": [83, 83, 91, 91, 92, 94, 94, 108, 111, 111, 114, 115, 115, 121, 164, 177, 178, 178, 208, 208, 251, 253, 253, 261, 261, 262, 272, 272, 300, 300, 301, 301, 315, 377, 386, 390, 403, 403, 410, 410, 410, 429, 429, 435, 438, 438, 454, 454, 466, 466, 472, 516, 516, 534, 534, 552, 552, 567, 577, 619, 620, 620, 636, 638, 704, 717, 717, 723, 723, 923, 925, 935, 935, 980, 980, 1008, 1008, 1012, 1012, 1024, 1024, 1041, 1048, 1068, 1068, 1108, 1206], "frequencies_at_zone_boundary_cm-1": {"A": [67, 67, 67, 67, 93, 93, 95, 95, 95, 95, 108, 108, 129, 129, 129, 129, 153, 153, 179, 179, 179, 179, 226, 226, 254, 254, 254, 254, 263, 263, 274, 274, 274, 274, 369, 369, 369, 369, 374, 374, 408, 408, 412, 412, 412, 412, 452, 452, 452, 452, 482, 482, 482, 482, 507, 507, 535, 535, 575, 575, 594, 594, 594, 594, 616, 616, 686, 686, 721, 721, 721, 721, 924, 924, 950, 950, 950, 950, 1014, 1014, 1014, 1014, 1049, 1049, 1049, 1049, 1072, 1072, 1191, 1191], "M": [73, 74, 82, 83, 86, 87, 87, 91, 96, 98, 100, 107, 113, 113, 124, 135, 137, 148, 153, 161, 196, 213, 220, 225, 240, 250, 255, 256, 261, 271, 280, 302, 314, 316, 324, 326, 340, 350, 368, 377, 396, 400, 405, 418, 425, 440, 441, 446, 453, 454, 474, 484, 492, 503, 512, 536, 543, 553, 558, 565, 577, 579, 607, 614, 623, 623, 656, 657, 705, 711, 736, 757, 923, 924, 935, 955, 977, 1007, 1012, 1014, 1025, 1029, 1039, 1040, 1040, 1069, 1075, 1077, 1106, 1186], "L": [80, 80, 86, 86, 88, 88, 94, 94, 97, 97, 99, 99, 120, 120, 132, 132, 170, 170, 183, 183, 201, 201, 208, 208, 224, 224, 236, 236, 271, 271, 292, 292, 304, 304, 328, 328, 352, 352, 382, 382, 397, 397, 405, 405, 424, 424, 453, 453, 470, 470, 487, 487, 494, 494, 505, 505, 543, 543, 561, 561, 593, 593, 606, 606, 622, 622, 654, 654, 708, 708, 741, 741, 923, 923, 949, 949, 978, 978, 1020, 1020, 1035, 1035, 1039, 1039, 1053, 1053, 1063, 1063, 1160, 1160]}, "dispersion_cm-1": {"(ζ, 0, 0)": {"ζ = 0": [0, 0, 0, 83, 83, 91, 91, 92, 94, 94, 108, 111, 111, 114, 115, 121, 131, 164, 177, 178, 178, 208, 208, 251, 253, 253, 261, 261, 262, 272, 272, 300, 300, 301, 301, 315, 377, 386, 390, 403, 403, 410, 410, 412, 429, 435, 438, 438, 454, 454, 464, 466, 466, 472, 516, 516, 534, 534, 552, 567, 577, 597, 619, 620, 620, 636, 638, 704, 717, 717, 723, 774, 923, 925, 935, 935, 980, 1008, 1008, 1012, 1012, 1023, 1024, 1041, 1048, 1068, 1068, 1082, 1108, 1206], "ζ = 1/4*": [52, 58, 74, 83, 85, 88, 91, 93, 95, 96, 103, 105, 111, 112, 123, 130, 133, 135, 179, 185, 189, 191, 206, 226, 245, 245, 256, 267, 269, 274, 275, 305, 306, 311, 316, 341, 343, 363, 371, 376, 401, 406, 408, 426, 435, 436, 437, 446, 450, 456, 473, 474, 482, 485, 514, 529, 531, 539, 562, 569, 577, 588, 590, 622, 632, 642, 648, 669, 712, 719, 727, 766, 923, 924, 935, 945, 978, 1007, 1012, 1013, 1020, 1026, 1031, 1040, 1044, 1068, 1072, 1079, 1107, 1196], "ζ = 1/2": [73, 74, 82, 83, 86, 87, 87, 91, 96, 98, 100, 107, 113, 113, 124, 135, 137, 148, 153, 161, 196, 213, 220, 225, 240, 250, 255, 256, 261, 271, 280, 302, 314, 316, 324, 326, 340, 350, 368, 377, 396, 400, 405, 418, 425, 440, 441, 446, 453, 454, 474, 484, 492, 503, 512, 536, 543, 553, 558, 565, 577, 579, 607, 614, 623, 623, 656, 657, 705, 711, 736, 757, 923, 924, 935, 955, 977, 1007, 1012, 1014, 1025, 1029, 1039, 1040, 1040, 1069, 1075, 1077, 1106, 1186]}, "(ζ, ζ, 0)": {"ζ = 0": [0, 0, 0, 83, 83, 91, 91, 92, 94, 94, 108, 111, 111, 114, 115, 121, 131, 164, 177, 178, 178, 208, 208, 251, 253, 253, 261, 261, 262, 272, 272, 300, 300, 301, 301, 315, 377, 386, 390, 403, 403, 410, 410, 412, 429, 435, 438, 438, 454, 454, 464, 466, 466, 472, 516, 516, 534, 534, 552, 567, 577, 597, 619, 620, 620, 636, 638, 704, 717, 717, 723, 774, 923, 925, 935, 935, 980, 1008, 1008, 1012, 1012, 1023, 1024, 1041, 1048, 1068, 1068, 1082, 1108, 1206], "ζ = 1/3*": [76, 76, 79, 80, 87, 89, 89, 93, 93, 99, 99, 103, 107, 107, 126, 139, 139, 154, 194, 194, 195, 204, 217, 217, 224, 224, 232, 262, 262, 274, 274, 275, 319, 330, 345, 345, 346, 353, 353, 373, 385, 385, 397, 437, 439, 439, 441, 441, 450, 450, 475, 489, 494, 494, 532, 532, 534, 557, 557, 569, 571, 571, 597, 622, 642, 642, 643, 643, 707, 716, 738, 738, 923, 923, 953, 953, 955, 1013, 1013, 1024, 1024, 1029, 1032, 1039, 1061, 1061, 1072, 1072, 1104, 1184], "ζ = 1/2": [73, 74, 82, 83, 86, 87, 87, 91, 96, 98, 100, 107, 113, 113, 124, 135, 137, 148, 153, 161, 196, 213, 220, 225, 240, 250, 255, 256, 261, 271, 280, 302, 314, 316, 324, 326, 340, 350, 368, 377, 396, 400, 405, 418, 425, 440, 441, 446, 453, 454, 474, 484, 492, 503, 512, 536, 543, 553, 558, 565, 577, 579, 607, 614, 623, 623, 656, 657, 705, 711, 736, 757, 923, 924, 935, 955, 977, 1007, 1012, 1014, 1025, 1029, 1039, 1040, 1040, 1069, 1075, 1077, 1106, 1186]}, "(0, 0, ζ)": {"ζ = 0": [0, 0, 0, 83, 83, 91, 91, 92, 94, 94, 108, 111, 111, 114, 115, 115, 132, 164, 177, 178, 178, 208, 208, 251, 253, 253, 261, 261, 264, 272, 272, 300, 300, 301, 301, 315, 377, 386, 403, 403, 408, 410, 410, 410, 429, 429, 435, 438, 438, 454, 454, 466, 466, 516, 516, 534, 534, 552, 552, 556, 567, 577, 619, 620, 620, 636, 643, 704, 717, 717, 723, 723, 923, 925, 935, 935, 980, 980, 1008, 1008, 1012, 1012, 1024, 1024, 1048, 1068, 1068, 1108, 1163, 1206], "ζ = 1/4*": [36, 36, 67, 80, 80, 92, 94, 94, 94, 94, 105, 113, 116, 116, 135, 135, 139, 158, 158, 161, 187, 207, 207, 252, 254, 254, 258, 258, 264, 273, 273, 278, 278, 290, 333, 333, 375, 377, 400, 400, 406, 406, 408, 408, 420, 420, 446, 446, 455, 455, 465, 469, 469, 501, 501, 532, 534, 544, 569, 569, 571, 576, 613, 613, 618, 621, 665, 699, 718, 718, 723, 723, 924, 925, 939, 939, 967, 967, 1010, 1010, 1017, 1017, 1030, 1030, 1054, 1063, 1063, 1095, 1174, 1202], "ζ = 1/2": [67, 67, 67, 67, 93, 93, 95, 95, 95, 95, 108, 108, 129, 129, 129, 129, 153, 153, 179, 179, 179, 179, 226, 226, 254, 254, 254, 254, 263, 263, 274, 274, 274, 274, 369, 369, 369, 369, 374, 374, 408, 408, 412, 412, 412, 412, 452, 452, 452, 452, 482, 482, 482, 482, 507, 507, 535, 535, 575, 575, 594, 594, 594, 594, 616, 616, 686, 686, 721, 721, 721, 721, 924, 924, 950, 950, 950, 950, 1014, 1014, 1014, 1014, 1049, 1049, 1049, 1049, 1072, 1072, 1191, 1191]}}, "density_of_states": {"bin_width_cm-1": 100, "percent_of_modes": [11, 13, 12, 10, 14, 10, 6, 4, 0, 6, 12, 2, 0]}, "mean_frequency_cm-1": 485, "mean_frequency_by_element_cm-1": {"Rb": 96, "Si": 573, "O": 532}, "debye_temperature_of_the_mean_frequency_K": 930, "widest_gap_cm-1": 149, "branch_groups": [{"branches": 72, "range_cm-1": [0, 774], "kinetic_energy_percent": {"O": 57, "Si": 27, "Rb": 17}}, {"branches": 2, "range_cm-1": [923, 925], "kinetic_energy_percent": {"O": 81, "Si": 19}}, {"branches": 16, "range_cm-1": [935, 1206], "kinetic_energy_percent": {"O": 72, "Si": 28}}], "zero_point_energy_meV_per_atom": 90.1, "vibrational_free_energy_meV_per_atom": {"50 K": 90, "100 K": 89, "200 K": 81, "298 K": 66, "600 K": -8, "1000 K": -158}, "vibrational_entropy_J_per_K_mol_atoms": {"50 K": 1.3, "100 K": 4.4, "200 K": 10.9, "298 K": 16.6, "600 K": 30.0, "1000 K": 41.6}, "isochoric_heat_capacity_J_per_K_mol_atoms": {"50 K": 2.8, "100 K": 6.6, "200 K": 12.4, "298 K": 16.2, "600 K": 21.6, "1000 K": 23.6}, "isochoric_specific_heat_at_298_K_J_per_g_K": 0.57, "mean_on_site_force_constant_N_per_m": {"Rb": 51, "Si": 682, "O": 360}, "rms_displacement_along_one_axis_at_298_K_Å": {"Rb": 0.102, "Si": 0.059, "O": 0.083}, "rms_displacement_along_one_axis_at_0_K_Å": {"Rb": 0.046, "Si": 0.039, "O": 0.055}, "rms_displacement_by_axis_at_298_K_Å": {"Rb": {"c": 0.097, "perpendicular to c": 0.104}, "Si": {"c": 0.059, "perpendicular to c": 0.06}, "O": {"c": 0.087, "perpendicular to c": 0.081}}}, "measured": ["Measured on Rb2Si4O9 (phase not stated): heat capacity 64.742 cal/(mol K) (298 K).", "Measured on Rb2Si4O9 (phase not stated): standard entropy 66.5 cal/(mol K) (298 K).", "Measured on Rb2Si4O9 (phase not stated): standard entropy 71 cal/(mol K) (298 K)."], "structure": {"cell": {"a": 6.741, "c": 9.555}, "sites": [["Rb", "4f", "1/3", "2/3", 0.0591], ["Si", "2b", 0, 0, 0], ["Si", "6h", 0.3671, 0.1406, 0.25], ["O", "6h", 0.5009, 0.4232, 0.25], ["O", "12i", 0.0376, 0.8038, 0.6065]], "relaxed_in": "r²SCAN", "starting_structure": "a calculated one from the Materials Cloud three-dimensional crystals database, as copied in the data set Massive Atomic Diversity"}, "ground_state": {"method": "r²SCAN", "program": "dft", "energy_above_hull_meV_per_atom": 6, "magnetic_order": "none"}, "notes_on_the_results": {"notes": ["The optical frequencies at Γ are without the shift of the longitudinal modes, which takes none above the highest.", "The zone's boundary is listed only where a wave doubles the cell. The softest mode there has 73% of its kinetic energy on Rb, 16% on O and 12% on Si, and moves the atoms mostly perpendicular to c. Rb moves furthest.", "The remaining notes are on the crystal's structure and ground state.", "The crystal lies 6 meV per atom above another structure of this formula, one built by analogy with a form of K₂Si₄O₉, in space group P-1."]}, "run_times": {"this_property": ["r²SCAN single point (30 atoms, 48 k-points): 18 s on 4 vCPUs (AMD EPYC).", "r²SCAN single point, 76 runs: from 9 s (30 atoms, 48 k-points) to 28 s (60 atoms, 24 k-points) on 16 vCPUs, summing to 23 min.", "r²SCAN DFPT permittivity and Born charges with their ground state (30 atoms, 48 k-points, further k-points of its own for the field's response): 15 s on 16 vCPUs (AMD EPYC).", "phonopy, phonon spectrum and thermal properties from given force constants (30 atoms): 9 s on 4 vCPUs (AMD EPYC).", "phonopy, phonon density of states from given force constants (30 atoms): 4 s on 4 vCPUs (AMD EPYC).", "phonopy, phonon dispersion from given force constants (30 atoms): 2 s on 4 vCPUs (AMD EPYC).", "Together these used 6.1 vCPU-hours."]}}